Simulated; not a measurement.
{"formula": "Sr2Rh", "space_group": "Pnma", "property": "optical response and colour of a metal", "method": {"name": "r²SCAN", "program": "dft", "known_error": "In our tests on 21 metals, its reflectance near 633 nm missed the measured one by 4 percentage points in the median, but by 19 to 28 in copper, TiN and AuAl₂, and in an earlier test by 38 in VN."}, "notes": ["The spectrum is that of independent particles, without local fields or spin–orbit coupling. The free electrons' damping isn't calculated, but taken as 0.1 eV. The transitions between bands are smeared by 0.1 eV, and their lifetimes, which would smooth peaks and dips, are left out.", "A reflectance is a flat surface's at normal incidence, and the colour is that of its mirror reflection in daylight. They and ε are means over polarisations. The film is free-standing and has that mean ε, and the sunlight is AM1.5G. The sphere is far smaller than the wavelength, and a value for a range is a mean over photon energy. The dip is the lowest clear local minimum from 390 to 750 nm, and its place is only rough.", "The lowest plasmon is taken as the first energy at which ε₁ rises through zero with an ε₂ under 2, or under 5 if that zero is sharp. The strongest peak of energy loss can lie far higher."], "structure": {"cell": {"a": 7.926, "b": 4.822, "c": 9.439}, "sites": [["Sr", "4c", 0.0227, 0.25, 0.1681], ["Sr", "4c", 0.1496, 0.25, 0.572], ["Rh", "4c", 0.251, 0.25, 0.8889]], "relaxed_in": "r²SCAN", "starting_structure": "a calculated one from the Alexandria database"}, "values": {"unscreened_plasma_energy_of_free_electrons_eV": 2.7, "least_unscreened_plasma_energy_over_polarisations_eV": 2.36, "polarisation_of_plasmon_and_onset": "along a", "lowest_plasmon_eV": 6.48, "interband_onset_eV": null, "reflectance_percent": {"450 nm": 50, "550 nm": 46, "633 nm": 47, "650 nm": 48}, "permittivity_at_633_nm": {"ε1": -0.25, "ε2": 13}, "dip_in_reflectance": {"wavelength_nm": 580, "reflectance_percent": 46}, "interband_ε2": {"0.5 eV": 18, "0.75 eV": 9.2, "1 eV": 14, "1.25 eV": 27, "1.5 eV": 22, "2 eV": 13, "3 eV": 9.7, "5 eV": 3.3}, "plasmonic_quality_−ε1/ε2_at_633_nm": 0.02, "colour_CIELAB": {"L*": 74, "a*": 1, "b*": -3, "C*": 4}, "sunlight_absorbed_by_an_opaque_piece_percent": 49, "daylight_through_a_10_nm_film_percent": 33, "width_of_hyperbolic_range_eV": 0.0, "absorption_of_a_small_sphere_in_water_um2_per_um3": {"400 to 700 nm": 21, "700 to 1350 nm": 5.8}, "mean_interband_ε2_from_800_to_2500_nm": 18}, "ground_state": {"method": "r²SCAN", "program": "dft", "energy_above_hull_meV_per_atom": 64, "magnetic_order": "none"}, "notes_on_the_results": {"notes": ["The free electrons' plasma energy is 2.70 eV (3.2 along a, 2.5 along b and 2.4 along c). The plasmon is given for light polarised along a, where the crystal conducts best. That polarisation's ε₁ first rises through zero at 0.83 eV, but with an ε₂ of 8.6 that is too damped to count as a plasmon. The lowest zero that is sharp, or has little loss, is the plasmon at 6.48 eV. By axis, the lowest plasmons are: 6.48 eV (a zero at 0.83 eV is too damped) along a, none under 8 eV (a zero at 0.65 eV is too damped) along b and none under 8 eV (a zero at 0.72 eV is too damped) along c.", "Up to 8 eV, the mean ε₂ of the transitions between bands has local peaks of 27 at 1.3 eV, 7.2 at 3.9 eV and 2.4 at 6.8 eV. For light polarised along a, the ε₂ of the transitions between bands is already over 1 at 0.3 eV, the lowest energy that is looked at, so no onset is given. A clear window, in which it stays under 1 just above the plasmon, is looked for only where the plasmon lies under 5 eV.", "At 633 nm, depending on the polarisation, it reflects 44% along a, 50% along b and 47% along c, a contrast of 6 points.", "Between 0.5 and 5 eV, a small sphere of it in water absorbs with its most prominent peak at 3.40 eV, where its cross-section for each volume is 70 μm² per μm³ and ε is −2.4 + 4.3i. By 5 eV that cross-section has risen further, to 134. The sphere's plasmon needs ε₁ near −3.5 and a small ε₂.", "From 6.48 eV to 6.99 eV, ε₁ is negative for one polarisation and positive for another, and that is the widest of several such stretches. But to count as hyperbolic it has to be larger in size than ε₂ in both, and no such range is 0.05 eV wide. Within that stretch it comes nearest at 6.80 eV, where ε is 0.25 + 2.0i along a, −1.1 + 3.2i along b and −0.14 + 2.1i along c."]}, "run_times": {"this_property": ["r²SCAN single point with independent-particle optics (12 atoms, 168 k-points, 84-point k-mesh for the optics, 234 bands, k·p interpolation between the k-points): 5.2 min on 4 vCPUs (Intel Xeon)."]}}